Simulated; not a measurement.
{"formula": "ScTc2", "space_group": "P6_3/mmc", "property": "relaxed structure and formation energy", "method": {"name": "r²SCAN", "program": "dft", "known_error": "On alloys and other crystals with few anions or none in our tests, it missed measured formation enthalpies by 0.05 eV per atom and volumes by 1.5% on average. Its competing phases and elements may have used one too. Put on one zero, their energies agreed within 0.13 meV per atom in nine of ten, but about one magnetic run in fifty ended in another state."}, "notes": ["A learned potential took the relaxation's first steps, and DFT finished it. No distortion of lower symmetry was looked for, except any that an order of spins or orbitals brings, so the crystal may be unstable against one.", "The hull is built from a list of measured and predicted phases of these elements, in the same method. Most of those were relaxed by a learned potential and then loosely by DFT, which in a few left the potential's cell as it was.", "In our tests the cohesive energies of 22 transition metals missed by 0.4 eV per atom on average, and a compound carries its elements' errors in proportion.", "The density takes Tc's mass number as 98.", "The states at the Fermi level are averaged over about 0.1 eV.", "A label such as Tc1 counts that element's sites, in the structure's order.", "The formation energy is relative to hcp Sc (ferromagnetic in r²SCAN, unlike the real metal; the moments lower it by about 40 meV per atom) and hcp Tc.", "Our list of phases has no other structure of this formula, so none was compared.", "Technetium has no stable isotope, so this crystal is radioactive."], "structure": {"cell": {"a": 5.209, "c": 8.564}, "sites": [["Sc", "4f", "1/3", "2/3", 0.0626], ["Tc", "2a", 0, 0, 0], ["Tc", "6h", 0.8277, 0.6554, 0.25]], "relaxed_in": "r²SCAN", "before_relaxation": {"source": "a calculated one from the Materials Project", "space_group": "P6_3/mmc", "cell": {"a": 5.236, "c": 8.635}, "sites": [["Sc", "4f", "1/3", "2/3", 0.0623], ["Tc", "2a", 0, 0, 0], ["Tc", "6h", 0.828, 0.656, 0.25]]}}, "values": {"formation_energy_eV_per_atom": -0.325, "energy_above_hull_meV_per_atom": 0, "cohesive_energy_eV_per_atom": 5.84, "band_gap_eV": 0.0, "states_at_fermi_level_per_eV_per_atom": 1.04, "unenhanced_sommerfeld_coefficient_mJ_per_K2_per_mol_of_atoms": 2.46, "density_g_per_cm3": 7.95, "volume_Å3_per_atom": 16.77, "magnetic_order": "none", "dimensions_of_bonding": 3, "is_polar": false, "nearest_neighbours_Å": {"Tc–Tc": 2.52, "Sc–Tc": 3.05}, "neighbours": {"Sc": "12 Tc (6 at 3.05 and 6 at 3.06 Å) and 4 Sc (3 at 3.19 and 1 at 3.21 Å)", "Tc1": "6 Tc at 2.65 Å and 6 Sc at 3.05 Å [icosahedron]", "Tc2": "6 Tc (2 at 2.52, 2 at 2.65 and 2 at 2.69 Å) and 6 Sc (2 at 3.05 and 4 at 3.06 Å) [icosahedron]"}, "lowest_mixture_of_other_formulas": [{"formula": "Sc5Tc24", "space_group": "I-43m", "share_of_atoms": 0.509, "formation_energy_eV_per_atom": -0.209, "structure_is_by_analogy": true}, {"formula": "ScTc", "space_group": "Imma", "share_of_atoms": 0.491, "formation_energy_eV_per_atom": -0.221, "structure_is_from": "OQMD"}], "energy_above_that_mixture_meV_per_atom": -109}, "measured": ["The measured superconducting critical temperature is 10.9 K (quoted by Stewart et al., Journal of Low Temperature Physics, 1982)."], "notes_on_the_results": {"notes": ["The relaxed crystal is itself among the listed phases, one from the Materials Project, and the Materials Project or the COD lists a sample in its space group.", "No lower state came from starting with parallel or opposed spins."]}, "run_times": {"relaxation_and_ground_state": ["r²SCAN single point, 14 runs (12 atoms): from 9 s (196 k-points, light settings) to 41 s (196 k-points, spin-polarised, light settings) on 4 vCPUs (AMD EPYC), summing to 5.1 min.", "r²SCAN single point, 4 runs (spin-polarised, light settings): from 26 s to 29 s (both of those: 12 atoms, 196 k-points) on 16 vCPUs (AMD EPYC), summing to 1.8 min.", "r²SCAN relaxation, 2 runs (12 atoms, 4 steps): 8 s (245 k-points) and 16 s (600 k-points) on 16 vCPUs (AMD EPYC).", "r²SCAN single point with band energies (12 atoms, 320 k-points, bands at 125 k-points): 12 s on 16 vCPUs (AMD EPYC).", "Together these used 59 vCPU-minutes."]}}